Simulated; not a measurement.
{"formula": "YSc2MgPt4", "space_group": "R-3m", "property": "plasma frequency and Fermi velocity", "method": {"name": "r²SCAN", "program": "The DFT code and BoltzTraP2 26.3.1", "known_error": "In our tests on 28 metals, its plasma frequencies missed the measured ones by 13% in the median and were mostly too high, most of all in the magnets Fe and FeSn, at 1.7 and 2.6 times the measured."}, "notes": ["BoltzTraP2 interpolated the bands from 1030 irreducible k-points. The sums over the Fermi surface are at 300 K, without spin–orbit coupling. The plasma frequency is Drude's, unscreened. All electrons are taken to have one mean free path λ, which isn't calculated. Correlations that make electrons heavier are left out."], "structure": {"cell": {"a": 4.596, "c": 23.973}, "sites": [["Y", "3a", 0, 0, 0], ["Sc", "6c", 0, 0, 0.2426], ["Mg", "3b", 0, 0, 0.5], ["Pt", "6c", 0, 0, 0.1256], ["Pt", "6c", 0, 0, 0.3885]], "relaxed_in": "r²SCAN", "starting_structure": "a calculated one from the Alexandria database"}, "values": {"plasma_frequency_eV": 5.14, "rms_fermi_velocity_1e5_m_per_s": 5.73, "resistivity_times_mean_free_path_1e-16_ohm_m2": 11.2, "lowest_plasma_frequency_eV": 4.93, "highest_plasma_frequency_eV": 5.24, "resistivity_times_mean_free_path_along_best_axis_1e-16_ohm_m2": 10.8, "resistivity_times_mean_free_path_along_worst_axis_1e-16_ohm_m2": 12.1}, "ground_state": {"method": "r²SCAN", "program": "dft", "energy_above_hull_meV_per_atom": 57, "magnetic_order": "none"}, "notes_on_the_results": {"notes": ["The plasma frequency is 5.24 eV in the ab plane and 4.93 along c, with a root mean square of 5.14. On their own k-mesh, these sums have 0.56 states per eV and atom at the Fermi level.", "The resistivity times λ is 10.8 × 10⁻¹⁶ Ω m² in the ab plane and 12.1 along c, with a harmonic mean of 11.2."]}, "run_times": {"this_property": ["r²SCAN single point with band energies, 2 runs (8 atoms, 338 k-points): 9 s (bands at 58 k-points) and 13 s (bands at 144 k-points) on 4 vCPUs (AMD EPYC).", "r²SCAN single point with band energies, 5 runs (8 atoms, 338 k-points): from 13 s (bands at 320 k-points) to 19 s (bands at 1,030 k-points) on 16 vCPUs (AMD EPYC), summing to 76 s.", "BoltzTraP2, band interpolation and Boltzmann transport, 4 runs (8 atoms, 3 bands): from 5 s (58 irreducible k-points) to 10 s (1,030 irreducible k-points) on 4 vCPUs (AMD EPYC), summing to 27 s.", "Together these used 24 vCPU-minutes."]}}